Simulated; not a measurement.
{"formula": "ScRh2Pt", "space_group": "P4/mmm", "property": "relaxed structure and formation energy", "method": {"name": "r²SCAN", "program": "dft", "known_error": "On alloys and other crystals with few anions or none in our tests, it missed measured formation enthalpies by 0.05 eV per atom and volumes by 1.5% on average. Its competing phases and elements may have used one too. Put on one zero, their energies agreed within 0.13 meV per atom in nine of ten, but about one magnetic run in fifty ended in another state."}, "notes": ["A learned potential took the relaxation's first steps, and DFT finished it. No distortion of lower symmetry was looked for, except any that an order of spins or orbitals brings, so the crystal may be unstable against one.", "The values with spin–orbit coupling rest on a further run, with no atom moved. All the others leave it out.", "The hull is built from a list of measured and predicted phases of these elements, in the same method. Most of those were relaxed by a learned potential and then loosely by DFT, which in a few left the potential's cell as it was.", "In our tests the cohesive energies of 22 transition metals missed by 0.4 eV per atom on average, and a compound carries its elements' errors in proportion.", "The states at the Fermi level are averaged over about 0.1 eV.", "The formation energy is relative to hcp Sc (ferromagnetic in r²SCAN, unlike the real metal; the moments lower that metal by about 40 meV per Sc atom), fcc Rh and fcc Pt.", "Our list of phases has no other structure of this formula, so none was compared."], "values": {"formation_energy_eV_per_atom": -0.83, "energy_above_hull_meV_per_atom": 0, "cohesive_energy_eV_per_atom": 5.98, "band_gap_eV": 0.0, "states_at_fermi_level_per_eV_per_atom": 0.79, "unenhanced_sommerfeld_coefficient_mJ_per_K2_per_mol_of_atoms": 1.86, "density_g_per_cm3": 12.27, "volume_Å3_per_atom": 15.08, "magnetic_order": "none", "formation_energy_with_spin_orbit_eV_per_atom": -0.822, "band_gap_with_spin_orbit_eV": 0.0, "states_at_fermi_level_with_spin_orbit_per_eV_per_atom": 0.79, "dimensions_of_bonding": 3, "is_polar": false, "nearest_neighbours_Å": {"Rh–Pt": 2.77, "Sc–Rh": 2.77}, "neighbours": {"Sc": "8 Rh at 2.77 Å and 4 Pt at 2.79 Å [cuboctahedron]", "Rh": "4 Sc at 2.77 Å, 4 Pt at 2.77 Å and 4 Rh at 2.79 Å [cuboctahedron]", "Pt": "8 Rh at 2.77 Å and 4 Sc at 2.79 Å [cuboctahedron]"}, "shortest_distances_of_other_pairs_Å": {"Sc–Sc": 3.88, "Pt–Pt": 3.88}, "lowest_mixture_of_other_formulas": [{"formula": "Sc2Rh3Pt3", "space_group": "Pmmm", "share_of_atoms": 0.667, "formation_energy_eV_per_atom": -0.906, "structure_is_from": "Alexandria"}, {"formula": "ScRh3", "space_group": "Pm-3m", "share_of_atoms": 0.333, "formation_energy_eV_per_atom": -0.646, "structure_is_from": "the Materials Project"}], "energy_above_that_mixture_meV_per_atom": -10}, "structure": {"cell": {"a": 3.944, "c": 3.878}, "sites": [["Sc", "1a", 0, 0, 0], ["Rh", "2e", 0, 0.5, 0.5], ["Pt", "1c", 0.5, 0.5, 0]], "relaxed_in": "r²SCAN", "before_relaxation": {"source": "a calculated one from the Alexandria database", "space_group": "P4/mmm", "cell": {"a": 3.978, "c": 3.909}, "sites": [["Sc", "1a", 0, 0, 0], ["Rh", "2e", 0, 0.5, 0.5], ["Pt", "1c", 0.5, 0.5, 0]]}}, "notes_on_the_results": {"notes": ["The relaxed crystal is itself among the listed phases, one from Alexandria.", "No lower state came from starting with parallel or opposed spins. The first, coarse run had moments, which died in the relaxation."]}, "run_times": {"relaxation_and_ground_state": ["The learned potential PET-MAD, first guess at the structure, which DFT may not use (4 atoms): 12 s on 4 vCPUs (AMD EPYC).", "r²SCAN single point, 11 runs: from 6 s (4 atoms, 128 k-points, spin-polarised) to 17 s (8 atoms, 300 k-points, spin-polarised, light settings) on 4 vCPUs (AMD EPYC), summing to 1.9 min.", "r²SCAN relaxation, 2 runs (4 atoms, 588 k-points, spin-polarised, 5 steps): 13 to 16 s each on 4 vCPUs (AMD EPYC).", "r²SCAN relaxation (4 atoms, 3,528 k-points, 4 steps): 10 s on 16 vCPUs (AMD EPYC).", "r²SCAN single point with band energies (4 atoms, 686 k-points, bands at 326 k-points): 15 s on 4 vCPUs (AMD EPYC).", "r²SCAN single point with density of states (4 atoms, 2,304 k-points): 13 s on 4 vCPUs (AMD EPYC).", "r²SCAN+SOC single point with density of states (4 atoms, 2,304 k-points): 14 s on 16 vCPUs (AMD EPYC).", "Together these used 19 vCPU-minutes."]}}